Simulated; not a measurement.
{"series": "A free film of a compound in the phase polar orthorhombic (Pca2₁) with (001) faces, 6 layers of cations thick, at its crystal's own lattice, with 1 × (H2O taken up) on each face of the cell, with 1 × (H⁺ taken off on the polarisation's positive face and H⁺ added on its negative one) in the cell", "what_changes": "the compound", "about": "These values are gathered from the members' own records, and the series may have further members that aren't given here. A pair of members is compared in the methods that have both. The methods disagree on it if two put it in opposite orders, each by more than any stated margin, and it's otherwise too close to tell if one is within that margin. Signs are counted likewise. A percentage is null where the mean size is within the margin. Agreement between methods doesn't show that they're right.", "quantities": [{"quantity": "the mean surface energy of its two faces, against free H2O at 0 K, in J/m²", "methods_and_checks": ["Single points, in VASP unless another code is named, on r²SCAN+rVV10 structures that the learned potential PET-MAD searched, at 0 K with static nuclei. One-shot HSE06 is HSE06's energy and levels on r²SCAN+rVV10's orbitals, without self-consistency. It hasn't been checked against measurements. A search with twice the effort, from another seed, found a lower form, by over 0.02 J/m², in 3 of 34 films with an ending or moved ions that keep their phase. The largest gain was 0.09 J/m², or 8% of their mean surface energy. The records give the forms so found, but a film with no such start may have missed as much."], "members": [{"member": "HfO2", "r²SCAN+rVV10": 0.913, "r²SCAN": 0.76, "PBEsol": 0.688, "LDA": 0.663, "one-shot HSE06": 0.734, "HSE06": 0.728}, {"member": "ZrO2", "r²SCAN+rVV10": 0.827, "r²SCAN": 0.689, "PBEsol": 0.633, "LDA": 0.616, "one-shot HSE06": 0.682, "HSE06": 0.679}, {"member": "Hf0.5Zr0.5O2", "r²SCAN+rVV10": 0.863, "r²SCAN": 0.718, "PBEsol": 0.656, "LDA": 0.634, "one-shot HSE06": 0.701, "HSE06": 0.695}], "agreement": {"margin": 0.02, "all methods": {"on_each_member's_sign": {"agree": 3, "disagree": 0}, "on_each_pair's_order": {"agree": 2, "disagree": 0, "too_close_to_tell": 1}}, "r²SCAN against r²SCAN+rVV10": {"on_each_member's_sign": {"agree": 3, "disagree": 0}, "on_each_pair's_order": {"agree": 3, "disagree": 0}, "mean_difference": -0.145, "mean_absolute_difference_as_percent_of_the_mean_size": 16.7, "mean_absolute_difference_in_changes_between_members_as_percent_of_their_mean_size": 17.4}, "PBEsol against r²SCAN+rVV10": {"on_each_member's_sign": {"agree": 3, "disagree": 0}, "on_each_pair's_order": {"agree": 3, "disagree": 0}, "mean_difference": -0.209, "mean_absolute_difference_as_percent_of_the_mean_size": 24.0, "mean_absolute_difference_in_changes_between_members_as_percent_of_their_mean_size": 36.0}, "LDA against r²SCAN+rVV10": {"on_each_member's_sign": {"agree": 3, "disagree": 0}, "on_each_pair's_order": {"agree": 2, "disagree": 0, "too_close_to_tell": 1}, "mean_difference": -0.23, "mean_absolute_difference_as_percent_of_the_mean_size": 26.5, "mean_absolute_difference_in_changes_between_members_as_percent_of_their_mean_size": 45.3}, "one-shot HSE06 against r²SCAN+rVV10": {"on_each_member's_sign": {"agree": 3, "disagree": 0}, "on_each_pair's_order": {"agree": 2, "disagree": 0, "too_close_to_tell": 1}, "mean_difference": -0.162, "mean_absolute_difference_as_percent_of_the_mean_size": 18.7, "mean_absolute_difference_in_changes_between_members_as_percent_of_their_mean_size": 39.5}, "HSE06 against r²SCAN+rVV10": {"on_each_member's_sign": {"agree": 3, "disagree": 0}, "on_each_pair's_order": {"agree": 2, "disagree": 0, "too_close_to_tell": 1}, "mean_difference": -0.167, "mean_absolute_difference_as_percent_of_the_mean_size": 19.2, "mean_absolute_difference_in_changes_between_members_as_percent_of_their_mean_size": 43.0}}}, {"quantity": "the film's energy over the compound's usual crystal, against free H2O at 0 K, in meV per cation", "methods_and_checks": ["Single points, in VASP unless another code is named, on r²SCAN+rVV10 structures that the learned potential PET-MAD searched, at 0 K with static nuclei. One-shot HSE06 is HSE06's energy and levels on r²SCAN+rVV10's orbitals, without self-consistency. It hasn't been checked against measurements. A search with twice the effort, from another seed, found a lower form, by over 0.02 J/m², in 3 of 34 films with an ending or moved ions that keep their phase. The largest gain was 0.09 J/m², or 8% of their mean surface energy. The records give the forms so found, but a film with no such start may have missed as much."], "members": [{"member": "HfO2", "r²SCAN+rVV10": 293.5, "r²SCAN": 268.9, "PBEsol": 247.4, "LDA": 229.3, "one-shot HSE06": 272.0, "HSE06": 270.8}, {"member": "ZrO2", "r²SCAN+rVV10": 264.3, "r²SCAN": 241.3, "PBEsol": 228.0, "LDA": 211.0, "one-shot HSE06": 251.8, "HSE06": 251.2}, {"member": "Hf0.5Zr0.5O2", "r²SCAN+rVV10": 276.6, "r²SCAN": 252.7, "PBEsol": 236.2, "LDA": 218.2, "one-shot HSE06": 259.5, "HSE06": 258.5}], "agreement": {"margin": 3.0, "all methods": {"on_each_member's_sign": {"agree": 3, "disagree": 0}, "on_each_pair's_order": {"agree": 3, "disagree": 0}}, "r²SCAN against r²SCAN+rVV10": {"on_each_member's_sign": {"agree": 3, "disagree": 0}, "on_each_pair's_order": {"agree": 3, "disagree": 0}, "mean_difference": -23.8, "mean_absolute_difference_as_percent_of_the_mean_size": 8.6, "mean_absolute_difference_in_changes_between_members_as_percent_of_their_mean_size": 5.5}, "PBEsol against r²SCAN+rVV10": {"on_each_member's_sign": {"agree": 3, "disagree": 0}, "on_each_pair's_order": {"agree": 3, "disagree": 0}, "mean_difference": -40.9, "mean_absolute_difference_as_percent_of_the_mean_size": 14.7, "mean_absolute_difference_in_changes_between_members_as_percent_of_their_mean_size": 33.6}, "LDA against r²SCAN+rVV10": {"on_each_member's_sign": {"agree": 3, "disagree": 0}, "on_each_pair's_order": {"agree": 3, "disagree": 0}, "mean_difference": -58.6, "mean_absolute_difference_as_percent_of_the_mean_size": 21.1, "mean_absolute_difference_in_changes_between_members_as_percent_of_their_mean_size": 37.3}, "one-shot HSE06 against r²SCAN+rVV10": {"on_each_member's_sign": {"agree": 3, "disagree": 0}, "on_each_pair's_order": {"agree": 3, "disagree": 0}, "mean_difference": -17.0, "mean_absolute_difference_as_percent_of_the_mean_size": 6.1, "mean_absolute_difference_in_changes_between_members_as_percent_of_their_mean_size": 30.8}, "HSE06 against r²SCAN+rVV10": {"on_each_member's_sign": {"agree": 3, "disagree": 0}, "on_each_pair's_order": {"agree": 3, "disagree": 0}, "mean_difference": -18.0, "mean_absolute_difference_as_percent_of_the_mean_size": 6.5, "mean_absolute_difference_in_changes_between_members_as_percent_of_their_mean_size": 32.9}}}, {"quantity": "the film's gap, in eV", "methods_and_checks": ["Single points, in VASP unless another code is named, on r²SCAN+rVV10 structures that the learned potential PET-MAD searched, at 0 K with static nuclei. One-shot HSE06 is HSE06's energy and levels on r²SCAN+rVV10's orbitals, without self-consistency. The crystals' ionisation energies in HSE06, one-shot or self-consistent, against 9 from photoemission on oxides and GaN: 7% off on average (our mark is 10%), and 3 are too large in size; the changes between them are 71% off (mark 50%), and 24 of 27 go the right way. This missed our marks. A search with twice the effort, from another seed, found a lower form, by over 0.02 J/m², in 3 of 34 films with an ending or moved ions that keep their phase. The largest gain was 0.09 J/m², or 8% of their mean surface energy. The records give the forms so found, but a film with no such start may have missed as much. With hydrogen on the faces, the levels depend on which of several nearly tied arrangements is lowest. In 33 of our first 94 watered films with several forms, those within 0.1 eV of each other differed by over 0.5 eV in the vacuum's step, and by up to 1.9 eV, or 30% of an ionisation energy. One-shot gaps are wider than self-consistent ones by 10% in TiO2, 32% in CeO2, and within 5% of them in our other compounds that had both."], "members": [{"member": "HfO2", "r²SCAN+rVV10": 4.51, "one-shot HSE06": 5.69, "HSE06": 5.62}, {"member": "ZrO2", "r²SCAN+rVV10": 4.02, "one-shot HSE06": 5.26, "HSE06": 5.22}, {"member": "Hf0.5Zr0.5O2", "r²SCAN+rVV10": 4.22, "one-shot HSE06": 5.47, "HSE06": 5.42}], "agreement": {"margin": 0.05, "all methods": {"on_each_member's_sign": {"agree": 3, "disagree": 0}, "on_each_pair's_order": {"agree": 3, "disagree": 0}}, "one-shot HSE06 against r²SCAN+rVV10": {"on_each_member's_sign": {"agree": 3, "disagree": 0}, "on_each_pair's_order": {"agree": 3, "disagree": 0}, "mean_difference": 1.22, "mean_absolute_difference_as_percent_of_the_mean_size": 28.8, "mean_absolute_difference_in_changes_between_members_as_percent_of_their_mean_size": 14.3}, "HSE06 against r²SCAN+rVV10": {"on_each_member's_sign": {"agree": 3, "disagree": 0}, "on_each_pair's_order": {"agree": 3, "disagree": 0}, "mean_difference": 1.17, "mean_absolute_difference_as_percent_of_the_mean_size": 27.5, "mean_absolute_difference_in_changes_between_members_as_percent_of_their_mean_size": 18.4}}}, {"quantity": "the crystal's ionisation energy through the film's faces, as their mean, in eV", "methods_and_checks": ["Single points, in VASP unless another code is named, on r²SCAN+rVV10 structures that the learned potential PET-MAD searched, at 0 K with static nuclei. One-shot HSE06 is HSE06's energy and levels on r²SCAN+rVV10's orbitals, without self-consistency. The crystals' ionisation energies in HSE06, one-shot or self-consistent, against 9 from photoemission on oxides and GaN: 7% off on average (our mark is 10%), and 3 are too large in size; the changes between them are 71% off (mark 50%), and 24 of 27 go the right way. This missed our marks. A search with twice the effort, from another seed, found a lower form, by over 0.02 J/m², in 3 of 34 films with an ending or moved ions that keep their phase. The largest gain was 0.09 J/m², or 8% of their mean surface energy. The records give the forms so found, but a film with no such start may have missed as much. With hydrogen on the faces, the levels depend on which of several nearly tied arrangements is lowest. In 33 of our first 94 watered films with several forms, those within 0.1 eV of each other differed by over 0.5 eV in the vacuum's step, and by up to 1.9 eV, or 30% of an ionisation energy. One-shot gaps are wider than self-consistent ones by 10% in TiO2, 32% in CeO2, and within 5% of them in our other compounds that had both."], "members": [{"member": "HfO2", "r²SCAN+rVV10": 6.32, "one-shot HSE06": 7.08, "HSE06": 7.05}, {"member": "ZrO2", "r²SCAN+rVV10": 6.3, "one-shot HSE06": 7.05, "HSE06": 7.02}, {"member": "Hf0.5Zr0.5O2", "r²SCAN+rVV10": 6.31, "one-shot HSE06": 7.06, "HSE06": 7.03}], "agreement": {"margin": 0.05, "all methods": {"on_each_member's_sign": {"agree": 3, "disagree": 0}, "on_each_pair's_order": {"agree": 0, "disagree": 0, "too_close_to_tell": 3}}, "one-shot HSE06 against r²SCAN+rVV10": {"on_each_member's_sign": {"agree": 3, "disagree": 0}, "on_each_pair's_order": {"agree": 0, "disagree": 0, "too_close_to_tell": 3}, "mean_difference": 0.753, "mean_absolute_difference_as_percent_of_the_mean_size": 11.9, "mean_absolute_difference_in_changes_between_members_as_percent_of_their_mean_size": null}, "HSE06 against r²SCAN+rVV10": {"on_each_member's_sign": {"agree": 3, "disagree": 0}, "on_each_pair's_order": {"agree": 0, "disagree": 0, "too_close_to_tell": 3}, "mean_difference": 0.723, "mean_absolute_difference_as_percent_of_the_mean_size": 11.5, "mean_absolute_difference_in_changes_between_members_as_percent_of_their_mean_size": null}}}, {"quantity": "the mean surface stress, in N/m", "methods_and_checks": ["Single points, in VASP unless another code is named, on r²SCAN+rVV10 structures that the learned potential PET-MAD searched, at 0 K with static nuclei. One-shot HSE06 is HSE06's energy and levels on r²SCAN+rVV10's orbitals, without self-consistency. It hasn't been checked against measurements. A search with twice the effort, from another seed, found a lower form, by over 0.02 J/m², in 3 of 34 films with an ending or moved ions that keep their phase. The largest gain was 0.09 J/m², or 8% of their mean surface energy. The records give the forms so found, but a film with no such start may have missed as much."], "members": [{"member": "HfO2", "r²SCAN+rVV10": 0.19}, {"member": "ZrO2", "r²SCAN+rVV10": 0.35}, {"member": "Hf0.5Zr0.5O2", "r²SCAN+rVV10": 0.21}]}, {"quantity": "the vacuum's level beside the polarisation's negative face, over that beside its positive one, in eV", "methods_and_checks": ["Single points, in VASP unless another code is named, on r²SCAN+rVV10 structures that the learned potential PET-MAD searched, at 0 K with static nuclei. One-shot HSE06 is HSE06's energy and levels on r²SCAN+rVV10's orbitals, without self-consistency. It hasn't been checked against measurements. A search with twice the effort, from another seed, found a lower form, by over 0.02 J/m², in 3 of 34 films with an ending or moved ions that keep their phase. The largest gain was 0.09 J/m², or 8% of their mean surface energy. The records give the forms so found, but a film with no such start may have missed as much. With hydrogen on the faces, the levels depend on which of several nearly tied arrangements is lowest. In 33 of our first 94 watered films with several forms, those within 0.1 eV of each other differed by over 0.5 eV in the vacuum's step, and by up to 1.9 eV, or 30% of an ionisation energy."], "members": [{"member": "HfO2", "r²SCAN+rVV10": -1.23, "r²SCAN": -1.22, "PBEsol": -1.25, "LDA": -1.3}, {"member": "ZrO2", "r²SCAN+rVV10": -0.96, "r²SCAN": -0.95, "PBEsol": -0.99, "LDA": -1.05}, {"member": "Hf0.5Zr0.5O2", "r²SCAN+rVV10": -1.08, "r²SCAN": -1.07, "PBEsol": -1.11, "LDA": -1.16}], "agreement": {"margin": 0.05, "all methods": {"on_each_member's_sign": {"agree": 3, "disagree": 0}, "on_each_pair's_order": {"agree": 3, "disagree": 0}}, "r²SCAN against r²SCAN+rVV10": {"on_each_member's_sign": {"agree": 3, "disagree": 0}, "on_each_pair's_order": {"agree": 3, "disagree": 0}, "mean_difference": 0.01, "mean_absolute_difference_as_percent_of_the_mean_size": 0.9, "mean_absolute_difference_in_changes_between_members_as_percent_of_their_mean_size": 0.0}, "PBEsol against r²SCAN+rVV10": {"on_each_member's_sign": {"agree": 3, "disagree": 0}, "on_each_pair's_order": {"agree": 3, "disagree": 0}, "mean_difference": -0.0267, "mean_absolute_difference_as_percent_of_the_mean_size": 2.4, "mean_absolute_difference_in_changes_between_members_as_percent_of_their_mean_size": 3.7}, "LDA against r²SCAN+rVV10": {"on_each_member's_sign": {"agree": 3, "disagree": 0}, "on_each_pair's_order": {"agree": 3, "disagree": 0}, "mean_difference": -0.08, "mean_absolute_difference_as_percent_of_the_mean_size": 7.3, "mean_absolute_difference_in_changes_between_members_as_percent_of_their_mean_size": 7.4}}}, {"quantity": "the polar shift in the film's middle, as a percentage of the crystal's", "methods_and_checks": ["Single points, in VASP unless another code is named, on r²SCAN+rVV10 structures that the learned potential PET-MAD searched, at 0 K with static nuclei. One-shot HSE06 is HSE06's energy and levels on r²SCAN+rVV10's orbitals, without self-consistency. It hasn't been checked against measurements. A search with twice the effort, from another seed, found a lower form, by over 0.02 J/m², in 3 of 34 films with an ending or moved ions that keep their phase. The largest gain was 0.09 J/m², or 8% of their mean surface energy. The records give the forms so found, but a film with no such start may have missed as much. With hydrogen on the faces, the levels depend on which of several nearly tied arrangements is lowest. In 33 of our first 94 watered films with several forms, those within 0.1 eV of each other differed by over 0.5 eV in the vacuum's step, and by up to 1.9 eV, or 30% of an ionisation energy."], "members": [{"member": "HfO2", "r²SCAN+rVV10": 110.0}, {"member": "ZrO2", "r²SCAN+rVV10": 110.0}, {"member": "Hf0.5Zr0.5O2", "r²SCAN+rVV10": 109.0}]}]}